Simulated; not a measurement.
{"formula": "Au2ZnGa", "space_group": "P4/mmm", "property": "plasma frequency and Fermi velocity", "method": {"name": "r²SCAN", "program": "The DFT code and BoltzTraP2 26.3.1", "known_error": "In our tests on 28 metals, its plasma frequencies missed the measured ones by 13% in the median and were mostly too high, most of all in the magnets Fe and FeSn, at 1.7 and 2.6 times the measured."}, "notes": ["BoltzTraP2 interpolated the bands from 660 irreducible k-points. The sums over the Fermi surface are at 300 K, without spin–orbit coupling. The plasma frequency is Drude's, unscreened. All electrons are taken to have one mean free path λ, which isn't calculated. Correlations that make electrons heavier are left out."], "caution": "The crystal's structure or ground state is in some doubt; see the notes after the results.", "values": {"plasma_frequency_eV": 7.91, "rms_fermi_velocity_1e5_m_per_s": 12.3, "resistivity_times_mean_free_path_1e-16_ohm_m2": 10.0, "lowest_plasma_frequency_eV": 7.22, "highest_plasma_frequency_eV": 8.23, "resistivity_times_mean_free_path_along_best_axis_1e-16_ohm_m2": 9.57, "resistivity_times_mean_free_path_along_worst_axis_1e-16_ohm_m2": 11.1}, "structure": {"cell": {"a": 3.388, "c": 5.743}, "sites": [["Au", "2g", 0, 0, 0.2446], ["Zn", "1c", 0.5, 0.5, 0], ["Ga", "1d", 0.5, 0.5, 0.5]], "relaxed_in": "r²SCAN", "starting_structure": "a calculated one from the Alexandria database"}, "ground_state": {"method": "r²SCAN", "program": "dft", "energy_above_hull_meV_per_atom": 109, "magnetic_order": "none"}, "notes_on_the_results": {"notes": ["The plasma frequency is 8.23 eV in the ab plane and 7.22 along c, with a root mean square of 7.91. On their own k-mesh, these sums have 0.26 states per eV and atom at the Fermi level.", "The resistivity times λ is 9.57 × 10⁻¹⁶ Ω m² in the ab plane and 11.1 along c, with a harmonic mean of 10.0.", "The remaining notes are on the crystal's structure and ground state.", "The crystal's relaxation moved far from the starting structure.", "Another structure of this formula, one built by analogy with a form of MgAu₂Ga, in space group P6_3/mmc, lies 22 meV per atom below the crystal."]}, "run_times": {"this_property": ["r²SCAN single point with band energies, 5 runs (4 atoms, 640 k-points): from 9 s (bands at 126 k-points) to 21 s (bands at 660 k-points) on 4 vCPUs (Intel Xeon), summing to 69 s.", "BoltzTraP2, band interpolation and Boltzmann transport, 3 runs (4 atoms, 5 bands): from 8 s (126 irreducible k-points) to 13 s (660 irreducible k-points) on 4 vCPUs (AMD EPYC), summing to 33 s.", "Together these used 6.8 vCPU-minutes."]}}